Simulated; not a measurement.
{"material": "amorphous La₀.₉Ba₀.₁O₁.₄₅ on 4H-SiC", "family": "amorphous insulators on GaN and silicon carbide", "design": {"channel": "4H-SiC", "host": "La", "guest": "Ba", "share": 0.1, "nitrogen": 0}, "what": "one periodic stack of partly crystallised La₀.₉Ba₀.₁O₁.₄₅ and 4H-SiC(0001), with two interfaces", "formula": "Ba3La30C120H24O60Si120", "method": "Quenched from the melt with the learned potential PET-MAD, and partly relaxed in r²SCAN with the channel's inner planes held. The barriers use this stack's line-up, HSE06 edges for the channel, and dielectric-dependent PBE0 edges for the vibrating glass. The channel is two mirrored halves, whose backs are capped with hydrogen and face each other across a gap.", "check_against_measurements": {"summary": "Barriers for holes were compared with 18 photoemission values from three groups, mostly of simple oxides on GaN. A change of insulator within one group's values was 0.63 eV off, against 1.03 eV for predicting no change, but among the metal oxides alone it was hardly better than predicting no change. Barriers for electrons failed the same check (1.6 eV off, no better than no change), and oxynitrides, the interface's own dipole and the other properties are unchecked.", "properties": {"barrier for holes": {"bar": "missed, with an error in a change of 0.63 eV, where 0.5 was allowed and predicting no change gives 1.03", "least_change_taken_as_resolved": "0.65 eV"}}, "failed": {"barrier for electrons": "an error in a change of 1.63 eV, against a bar of 0.50 and 1.60 for predicting no change"}}, "known_limit": "Against 12 measured cases on GaN and SiC, ten of this method's conduction edges were within about 0.8 eV, as often high as low. MgO's was about 3 eV too low, and that of an oxide of Al and Ti 1.5 eV too high. So a change in the barrier for electrons between insulators was no better than predicting none.", "caveats": ["By our own rule, a cell is partly crystallised if its cations' strongest Bragg peak is over half a perfect crystal's. Glassy ones have 0.15 to 0.4 of it, and some lie between.", "The hybrid's gaps of these glasses can miss those of real films by about 2 eV either way. Silica's is 9.9 eV against a measured 8.9 (Afanas'ev and Stesmans, 2000), and MgO's barriers on GaN are 2.3 eV for holes and 0.1 for electrons, against a measured 1.2 and 2.8 (Supardan and colleagues, 2019)."], "caution": "Some of these results are doubtful; see the notes after them.", "quench_ps": 13.8, "partly_crystallised": true, "strongest_bragg_peak_of_the_cations": 0.504, "barriers_ev": {"electrons": 1.497, "holes": 0.306}, "r2scan_gap_at_one_k_point_ev": 1.148, "largest_force_left_ev_angstrom": 0.464, "structure_from_learned_potential": {"lattice_angstrom": [[9.228, 5.328, 0.0], [-9.228, 5.328, 0.0], [0.0, 0.0, 46.139]], "sites_fractional": [["Si", 0.0053, 0.5156, 0.5935], ["Si", 0.1717, 0.8364, 0.5908], ["Si", 0.9997, 0.0014, 0.5948], ["Si", 0.1664, 0.3358, 0.5953], ["Si", 0.3368, 0.6716, 0.5946], ["Si", 0.3332, 0.1669, 0.5968], ["Si", 0.5004, 0.4991, 0.5963], ["Si", 0.6686, 0.8387, 0.5953], ["Si", 0.5035, 0.0041, 0.5957], ["Si", 0.6718, 0.3367, 0.5938], ["Si", 0.8337, 0.6675, 0.5851], ["Si", 0.834, 0.1678, 0.5952], ["C", 0.1728, 0.6715, 0.5787], ["C", 0.3377, 0.0054, 0.5805], ["C", 0.1674, 0.1682, 0.5814], ["C", 0.3354, 0.502, 0.5813], ["C", 0.5028, 0.8373, 0.5808], ["C", 0.501, 0.3338, 0.5816], ["C", 0.666, 0.6687, 0.5809], ["C", 0.8349, 0.0022, 0.5805], ["C", 0.6687, 0.1684, 0.5805], ["C", 0.8349, 0.5023, 0.5784], ["C", 0.0022, 0.8355, 0.5798], ["C", 0.0004, 0.3398, 0.5817], ["Si", 0.1683, 0.6674, 0.5386], ["Si", 0.3344, 0.001, 0.5396], ["Si", 0.167, 0.1674, 0.5402], ["Si", 0.3334, 0.4998, 0.5402], ["Si", 0.5006, 0.8345, 0.5399], ["Si", 0.499, 0.3326, 0.5403], ["Si", 0.6652, 0.6668, 0.539], ["Si", 0.8334, 0.0009, 0.5398], ["Si", 0.6665, 0.1662, 0.5398], ["Si", 0.8333, 0.4992, 0.5379], ["Si", 0.0012, 0.8345, 0.5383], ["Si", 0.0001, 0.3343, 0.5402], ["C", 0.1667, 0.5, 0.5258], ["C", 0.3333, 0.8333, 0.5258], ["C", 0.1667, 1.0, 0.5258], ["C", 0.3333, 0.3333, 0.5258], ["C", 0.5, 0.6667, 0.5258], ["C", 0.5, 0.1667, 0.5258], ["C", 0.6667, 0.5, 0.5258], ["C", 0.8333, 0.8333, 0.5258], ["C", 0.6667, 1.0, 0.5258], ["C", 0.8333, 0.3333, 0.5258], ["C", 0.0, 0.6667, 0.5258], ["C", 0.0, 0.1667, 0.5258], ["Si", 0.1667, 0.5, 0.4848], ["Si", 0.3333, 0.8333, 0.4848], ["Si", 0.1667, 1.0, 0.4848], ["Si", 0.3333, 0.3333, 0.4848], ["Si", 0.5, 0.6667, 0.4848], ["Si", 0.5, 0.1667, 0.4848], ["Si", 0.6667, 0.5, 0.4848], ["Si", 0.8333, 0.8333, 0.4848], ["Si", 0.6667, 1.0, 0.4848], ["Si", 0.8333, 0.3333, 0.4848], ["Si", 0.0, 0.6667, 0.4848], ["Si", 0.0, 0.1667, 0.4848], ["C", 0.1667, 0.6667, 0.4711], ["C", 0.3333, 0.0, 0.4711], ["C", 0.1667, 0.1667, 0.4711], ["C", 0.3333, 0.5, 0.4711], ["C", 0.5, 0.8333, 0.4711], ["C", 0.5, 0.3333, 0.4711], ["C", 0.6667, 0.6667, 0.4711], ["C", 0.8333, 0.0, 0.4711], ["C", 0.6667, 0.1667, 0.4711], ["C", 0.8333, 0.5, 0.4711], ["C", 0.0, 0.8333, 0.4711], ["C", 0.0, 0.3333, 0.4711], ["Si", 0.1667, 0.6667, 0.4302], ["Si", 0.3333, 0.0, 0.4302], ["Si", 0.1667, 0.1667, 0.4302], ["Si", 0.3333, 0.5, 0.4302], ["Si", 0.5, 0.8333, 0.4302], ["Si", 0.5, 0.3333, 0.4302], ["Si", 0.6667, 0.6667, 0.4302], ["Si", 0.8333, 0.0, 0.4302], ["Si", 0.6667, 0.1667, 0.4302], ["Si", 0.8333, 0.5, 0.4302], ["Si", 0.0, 0.8333, 0.4302], ["Si", 0.0, 0.3333, 0.4302], ["C", 1.0, 0.5, 0.4167], ["C", 0.1667, 0.8333, 0.4167], ["C", 0.0, 0.0, 0.4167], ["C", 0.1667, 0.3333, 0.4167], ["C", 0.3333, 0.6667, 0.4167], ["C", 0.3333, 0.1667, 0.4167], ["C", 0.5, 0.5, 0.4167], ["C", 0.6667, 0.8333, 0.4167], ["C", 0.5, 1.0, 0.4167], ["C", 0.6667, 0.3333, 0.4167], ["C", 0.8333, 0.6667, 0.4167], ["C", 0.8333, 0.1667, 0.4167], ["Si", 1.0, 0.5, 0.3757], ["Si", 0.1667, 0.8333, 0.3757], ["Si", 0.0, 0.0, 0.3757], ["Si", 0.1667, 0.3333, 0.3757], ["Si", 0.3333, 0.6667, 0.3757], ["Si", 0.3333, 0.1667, 0.3757], ["Si", 0.5, 0.5, 0.3757], ["Si", 0.6667, 0.8333, 0.3757], ["Si", 0.5, 1.0, 0.3757], ["Si", 0.6667, 0.3333, 0.3757], ["Si", 0.8333, 0.6667, 0.3757], ["Si", 0.8333, 0.1667, 0.3757], ["C", 0.1667, 0.6667, 0.362], ["C", 0.3333, 0.0, 0.362], ["C", 0.1667, 0.1667, 0.362], ["C", 0.3333, 0.5, 0.362], ["C", 0.5, 0.8333, 0.362], ["C", 0.5, 0.3333, 0.362], ["C", 0.6667, 0.6667, 0.362], ["C", 0.8333, 0.0, 0.362], ["C", 0.6667, 0.1667, 0.362], ["C", 0.8333, 0.5, 0.362], ["C", 0.0, 0.8333, 0.362], ["C", 0.0, 0.3333, 0.362], ["H", 0.1667, 0.6667, 0.3388], ["H", 0.3333, 0.0, 0.3388], ["H", 0.1667, 0.1667, 0.3388], ["H", 0.3333, 0.5, 0.3388], ["H", 0.5, 0.8333, 0.3388], ["H", 0.5, 0.3333, 0.3388], ["H", 0.6667, 0.6667, 0.3388], ["H", 0.8333, 0.0, 0.3388], ["H", 0.6667, 0.1667, 0.3388], ["H", 0.8333, 0.5, 0.3388], ["H", 0.0, 0.8333, 0.3388], ["H", 0.0, 0.3333, 0.3388], ["Si", 0.9931, 0.4999, 0.9994], ["Si", 0.1679, 0.8349, 0.9982], ["Si", 0.0022, 0.005, 0.9995], ["Si", 0.1659, 0.3358, 0.9978], ["Si", 0.3328, 0.6677, 0.999], ["Si", 0.3342, 0.1692, 0.999], ["Si", 0.5017, 0.5022, 0.9969], ["Si", 0.6693, 0.8409, 0.0001], ["Si", 0.4986, 0.9982, 0.0032], ["Si", 0.6633, 0.3285, 0.9984], ["Si", 0.8335, 0.6718, 0.9988], ["Si", 0.8353, 0.1683, 0.0058], ["C", 0.1646, 0.6669, 0.0128], ["C", 0.332, 0.0013, 0.0137], ["C", 0.1681, 0.1707, 0.0131], ["C", 0.3339, 0.5007, 0.0123], ["C", 0.499, 0.8323, 0.0144], ["C", 0.5007, 0.3353, 0.0127], ["C", 0.6659, 0.6701, 0.0126], ["C", 0.8362, 0.002, 0.0151], ["C", 0.6663, 0.1662, 0.0145], ["C", 0.8277, 0.5, 0.0131], ["C", 0.0021, 0.8366, 0.0129], ["C", 0.0016, 0.3373, 0.014], ["Si", 0.1661, 0.6668, 0.0539], ["Si", 0.3329, 1.0, 0.0546], ["Si", 0.1673, 0.1677, 0.054], ["Si", 0.3337, 0.4998, 0.0536], ["Si", 0.4994, 0.8326, 0.0549], ["Si", 0.5002, 0.3344, 0.0538], ["Si", 0.666, 0.6666, 0.0538], ["Si", 0.8341, 0.9999, 0.0555], ["Si", 0.6664, 0.1668, 0.0555], ["Si", 0.832, 0.5003, 0.054], ["Si", 0.0007, 0.8338, 0.054], ["Si", 0.0009, 0.3344, 0.0549], ["C", 0.1667, 0.5, 0.0681], ["C", 0.3333, 0.8333, 0.0681], ["C", 0.1667, 1.0, 0.0681], ["C", 0.3333, 0.3333, 0.0681], ["C", 0.5, 0.6667, 0.0681], ["C", 0.5, 0.1667, 0.0681], ["C", 0.6667, 0.5, 0.0681], ["C", 0.8333, 0.8333, 0.0681], ["C", 0.6667, 1.0, 0.0681], ["C", 0.8333, 0.3333, 0.0681], ["C", 0.0, 0.6667, 0.0681], ["C", 0.0, 0.1667, 0.0681], ["Si", 0.1667, 0.5, 0.1091], ["Si", 0.3333, 0.8333, 0.1091], ["Si", 0.1667, 1.0, 0.1091], ["Si", 0.3333, 0.3333, 0.1091], ["Si", 0.5, 0.6667, 0.1091], ["Si", 0.5, 0.1667, 0.1091], ["Si", 0.6667, 0.5, 0.1091], ["Si", 0.8333, 0.8333, 0.1091], ["Si", 0.6667, 1.0, 0.1091], ["Si", 0.8333, 0.3333, 0.1091], ["Si", 0.0, 0.6667, 0.1091], ["Si", 0.0, 0.1667, 0.1091], ["C", 0.1667, 0.6667, 0.1228], ["C", 0.3333, 0.0, 0.1228], ["C", 0.1667, 0.1667, 0.1228], ["C", 0.3333, 0.5, 0.1228], ["C", 0.5, 0.8333, 0.1228], ["C", 0.5, 0.3333, 0.1228], ["C", 0.6667, 0.6667, 0.1228], ["C", 0.8333, 0.0, 0.1228], ["C", 0.6667, 0.1667, 0.1228], ["C", 0.8333, 0.5, 0.1228], ["C", 0.0, 0.8333, 0.1228], ["C", 0.0, 0.3333, 0.1228], ["Si", 0.1667, 0.6667, 0.1637], ["Si", 0.3333, 0.0, 0.1637], ["Si", 0.1667, 0.1667, 0.1637], ["Si", 0.3333, 0.5, 0.1637], ["Si", 0.5, 0.8333, 0.1637], ["Si", 0.5, 0.3333, 0.1637], ["Si", 0.6667, 0.6667, 0.1637], ["Si", 0.8333, 0.0, 0.1637], ["Si", 0.6667, 0.1667, 0.1637], ["Si", 0.8333, 0.5, 0.1637], ["Si", 0.0, 0.8333, 0.1637], ["Si", 0.0, 0.3333, 0.1637], ["C", 1.0, 0.5, 0.1772], ["C", 0.1667, 0.8333, 0.1772], ["C", 0.0, 0.0, 0.1772], ["C", 0.1667, 0.3333, 0.1772], ["C", 0.3333, 0.6667, 0.1772], ["C", 0.3333, 0.1667, 0.1772], ["C", 0.5, 0.5, 0.1772], ["C", 0.6667, 0.8333, 0.1772], ["C", 0.5, 1.0, 0.1772], ["C", 0.6667, 0.3333, 0.1772], ["C", 0.8333, 0.6667, 0.1772], ["C", 0.8333, 0.1667, 0.1772], ["Si", 1.0, 0.5, 0.2183], ["Si", 0.1667, 0.8333, 0.2183], ["Si", 0.0, 0.0, 0.2183], ["Si", 0.1667, 0.3333, 0.2183], ["Si", 0.3333, 0.6667, 0.2183], ["Si", 0.3333, 0.1667, 0.2183], ["Si", 0.5, 0.5, 0.2183], ["Si", 0.6667, 0.8333, 0.2183], ["Si", 0.5, 1.0, 0.2183], ["Si", 0.6667, 0.3333, 0.2183], ["Si", 0.8333, 0.6667, 0.2183], ["Si", 0.8333, 0.1667, 0.2183], ["C", 0.1667, 0.6667, 0.232], ["C", 0.3333, 0.0, 0.232], ["C", 0.1667, 0.1667, 0.232], ["C", 0.3333, 0.5, 0.232], ["C", 0.5, 0.8333, 0.232], ["C", 0.5, 0.3333, 0.232], ["C", 0.6667, 0.6667, 0.232], ["C", 0.8333, 0.0, 0.232], ["C", 0.6667, 0.1667, 0.232], ["C", 0.8333, 0.5, 0.232], ["C", 0.0, 0.8333, 0.232], ["C", 0.0, 0.3333, 0.232], ["H", 0.1667, 0.6667, 0.2551], ["H", 0.3333, 0.0, 0.2551], ["H", 0.1667, 0.1667, 0.2551], ["H", 0.3333, 0.5, 0.2551], ["H", 0.5, 0.8333, 0.2551], ["H", 0.5, 0.3333, 0.2551], ["H", 0.6667, 0.6667, 0.2551], ["H", 0.8333, 0.0, 0.2551], ["H", 0.6667, 0.1667, 0.2551], ["H", 0.8333, 0.5, 0.2551], ["H", 0.0, 0.8333, 0.2551], ["H", 0.0, 0.3333, 0.2551], ["La", 0.9398, 0.9094, 0.7328], ["O", 0.0837, 0.4981, 0.7431], ["O", 0.5124, 0.4318, 0.8201], ["O", 0.4613, 0.9908, 0.7643], ["O", 0.7523, 0.49, 0.6899], ["O", 0.3297, 0.1557, 0.632], ["O", 0.3349, 0.1631, 0.9641], ["La", 0.4905, 0.499, 0.8664], ["O", 0.5259, 0.3036, 0.7592], ["O", 0.9704, 0.6451, 0.9093], ["O", 0.2326, 0.0975, 0.804], ["La", 0.7261, 0.4904, 0.9304], ["O", 0.1897, 0.6403, 0.6856], ["O", 0.6794, 0.8731, 0.966], ["La", 0.1346, 0.5683, 0.9278], ["La", 0.9582, 0.3738, 0.6593], ["O", 0.1535, 0.3355, 0.9629], ["O", 0.7022, 0.3564, 0.6279], ["La", 0.0129, 0.8706, 0.9281], ["La", 0.6365, 0.2018, 0.7916], ["Ba", 0.8001, 0.7117, 0.6565], ["La", 0.3416, 0.5236, 0.6648], ["O", 0.1603, 0.3335, 0.6305], ["La", 0.0386, 0.4785, 0.7963], ["O", 0.6643, 0.9657, 0.9086], ["La", 0.127, 0.1259, 0.668], ["La", 0.571, 0.7879, 0.7964], ["O", 0.8802, 0.001, 0.6921], ["O", 0.3092, 0.6927, 0.7942], ["O", 0.8147, 0.6552, 0.7424], ["O", 0.3372, 0.8063, 0.9098], ["O", 0.6543, 0.2989, 0.9639], ["O", 0.5122, 0.5932, 0.7654], ["La", 0.9561, 0.2371, 0.7312], ["O", 0.9941, 0.0148, 0.9648], ["La", 0.3276, 0.74, 0.8614], ["O", 0.5283, 0.737, 0.8476], ["O", 0.6702, 0.8358, 0.6301], ["O", 0.9942, 0.9807, 0.6292], ["O", 0.7008, 0.678, 0.8976], ["Ba", 0.3624, 0.7134, 0.735], ["La", 0.0452, 0.3024, 0.8631], ["O", 0.2493, 0.0424, 0.9096], ["O", 0.7653, 0.7754, 0.8163], ["O", 0.5325, 0.6632, 0.695], ["La", 0.3556, 0.082, 0.731], ["O", 0.789, 0.4141, 0.8152], ["O", 0.5071, 0.5032, 0.9614], ["O", 0.8367, 0.6831, 0.9639], ["O", 0.4396, 0.0014, 0.6906], ["La", 0.5308, 0.7278, 0.9289], ["O", 0.9736, 0.486, 0.965], ["O", 0.1807, 0.8453, 0.9629], ["O", 0.0092, 0.5589, 0.6271], ["O", 0.0025, 0.6846, 0.7973], ["O", 0.8317, 0.161, 0.6304], ["La", 0.253, 0.8398, 0.658], ["O", 0.1022, 0.5398, 0.8495], ["O", 0.5029, 0.0079, 0.6308], ["O", 0.017, 0.9248, 0.8511], ["O", 0.7762, 0.2146, 0.6893], ["O", 0.0746, 0.8696, 0.6828], ["La", 0.7795, 0.9013, 0.8695], ["O", 0.8495, 0.0962, 0.838], ["La", 0.5823, 0.4994, 0.7226], ["O", 0.5174, 0.3544, 0.9028], ["La", 0.6747, 0.9851, 0.6695], ["La", 0.4076, 0.0096, 0.9357], ["O", 0.3406, 0.6786, 0.9642], ["O", 0.5086, 0.5057, 0.6312], ["La", 0.2353, 0.8713, 0.7931], ["La", 0.8647, 0.128, 0.9362], ["La", 0.296, 0.2963, 0.9263], ["O", 0.253, 0.2891, 0.8693], ["O", 0.3301, 0.6783, 0.6295], ["La", 0.9992, 0.629, 0.7188], ["O", 0.1184, 0.144, 0.745], ["O", 0.395, 0.2762, 0.6951], ["O", 0.969, 0.0512, 0.9042], ["O", 0.3556, 0.9432, 0.8391], ["Ba", 0.9202, 0.6391, 0.8552], ["La", 0.9724, 0.0373, 0.8047], ["La", 0.3309, 0.3359, 0.7872], ["O", 0.1124, 0.3256, 0.6875], ["La", 0.7425, 0.5804, 0.7915], ["O", 0.1157, 0.3061, 0.8076], ["La", 0.5592, 0.248, 0.6667], ["La", 0.2531, 0.0778, 0.8583], ["O", 0.8025, 0.9568, 0.7653], ["O", 0.9726, 0.3352, 0.9076], ["O", 0.8365, 0.2697, 0.7687], ["O", 0.1525, 0.8544, 0.7417], ["O", 0.3385, 0.5338, 0.9027]]}, "structure_after_r2scan": {"lattice_angstrom": [[9.228, 5.328, 0.0], [-9.228, 5.328, 0.0], [0.0, 0.0, 46.139]], "sites_fractional": [["Si", 0.0021, 0.5116, 0.5943], ["Si", 0.1693, 0.8332, 0.5848], ["Si", 0.9987, 0.9973, 0.5949], ["Si", 0.1642, 0.3329, 0.5954], ["Si", 0.3384, 0.668, 0.5949], ["Si", 0.3316, 0.1665, 0.5965], ["Si", 0.4984, 0.4957, 0.596], ["Si", 0.6682, 0.8357, 0.5952], ["Si", 0.5035, 0.0001, 0.5961], ["Si", 0.6687, 0.3338, 0.594], ["Si", 0.8317, 0.6634, 0.5838], ["Si", 0.8326, 0.1647, 0.5954], ["C", 0.1717, 0.6679, 0.5792], ["C", 0.3355, 0.0019, 0.5809], ["C", 0.1654, 0.1656, 0.5813], ["C", 0.3339, 0.4992, 0.5812], ["C", 0.5021, 0.8344, 0.5807], ["C", 0.4993, 0.3313, 0.5812], ["C", 0.6654, 0.6658, 0.5806], ["C", 0.8347, 0.9997, 0.5805], ["C", 0.6669, 0.166, 0.5807], ["C", 0.8335, 0.499, 0.5784], ["C", 0.0003, 0.8319, 0.5787], ["C", 0.9989, 0.338, 0.5818], ["Si", 0.1682, 0.6661, 0.5383], ["Si", 0.3349, 0.0011, 0.5391], ["Si", 0.1665, 0.1675, 0.5404], ["Si", 0.3335, 0.4993, 0.5403], ["Si", 0.5011, 0.8342, 0.5401], ["Si", 0.4986, 0.3324, 0.5404], ["Si", 0.665, 0.6661, 0.5389], ["Si", 0.8335, 0.0011, 0.54], ["Si", 0.6665, 0.1657, 0.5401], ["Si", 0.8328, 0.4981, 0.5379], ["Si", 0.0002, 0.8341, 0.5373], ["Si", 0.9995, 0.3339, 0.5405], ["C", 0.1667, 0.5, 0.5258], ["C", 0.3333, 0.8333, 0.5258], ["C", 0.1667, 1.0, 0.5258], ["C", 0.3333, 0.3333, 0.5258], ["C", 0.5, 0.6667, 0.5258], ["C", 0.5, 0.1667, 0.5258], ["C", 0.6667, 0.5, 0.5258], ["C", 0.8333, 0.8333, 0.5258], ["C", 0.6667, 1.0, 0.5258], ["C", 0.8333, 0.3333, 0.5258], ["C", 0.0, 0.6667, 0.5258], ["C", 0.0, 0.1667, 0.5258], ["Si", 0.1667, 0.5, 0.4848], ["Si", 0.3333, 0.8333, 0.4848], ["Si", 0.1667, 1.0, 0.4848], ["Si", 0.3333, 0.3333, 0.4848], ["Si", 0.5, 0.6667, 0.4848], ["Si", 0.5, 0.1667, 0.4848], ["Si", 0.6667, 0.5, 0.4848], ["Si", 0.8333, 0.8333, 0.4848], ["Si", 0.6667, 1.0, 0.4848], ["Si", 0.8333, 0.3333, 0.4848], ["Si", 0.0, 0.6667, 0.4848], ["Si", 0.0, 0.1667, 0.4848], ["C", 0.1667, 0.6667, 0.4711], ["C", 0.3333, 0.0, 0.4711], ["C", 0.1667, 0.1667, 0.4711], ["C", 0.3333, 0.5, 0.4711], ["C", 0.5, 0.8333, 0.4711], ["C", 0.5, 0.3333, 0.4711], ["C", 0.6667, 0.6667, 0.4711], ["C", 0.8333, 0.0, 0.4711], ["C", 0.6667, 0.1667, 0.4711], ["C", 0.8333, 0.5, 0.4711], ["C", 0.0, 0.8333, 0.4711], ["C", 0.0, 0.3333, 0.4711], ["Si", 0.1667, 0.6667, 0.4302], ["Si", 0.3333, 0.0, 0.4302], ["Si", 0.1667, 0.1667, 0.4302], ["Si", 0.3333, 0.5, 0.4302], ["Si", 0.5, 0.8333, 0.4302], ["Si", 0.5, 0.3333, 0.4302], ["Si", 0.6667, 0.6667, 0.4302], ["Si", 0.8333, 0.0, 0.4302], ["Si", 0.6667, 0.1667, 0.4302], ["Si", 0.8333, 0.5, 0.4302], ["Si", 0.0, 0.8333, 0.4302], ["Si", 0.0, 0.3333, 0.4302], ["C", 1.0, 0.5, 0.4167], ["C", 0.1667, 0.8333, 0.4167], ["C", 0.0, 0.0, 0.4167], ["C", 0.1667, 0.3333, 0.4167], ["C", 0.3333, 0.6667, 0.4167], ["C", 0.3333, 0.1667, 0.4167], ["C", 0.5, 0.5, 0.4167], ["C", 0.6667, 0.8333, 0.4167], ["C", 0.5, 1.0, 0.4167], ["C", 0.6667, 0.3333, 0.4167], ["C", 0.8333, 0.6667, 0.4167], ["C", 0.8333, 0.1667, 0.4167], ["Si", 1.0, 0.5, 0.3757], ["Si", 0.1667, 0.8333, 0.3757], ["Si", 0.0, 0.0, 0.3757], ["Si", 0.1667, 0.3333, 0.3757], ["Si", 0.3333, 0.6667, 0.3757], ["Si", 0.3333, 0.1667, 0.3757], ["Si", 0.5, 0.5, 0.3757], ["Si", 0.6667, 0.8333, 0.3757], ["Si", 0.5, 1.0, 0.3757], ["Si", 0.6667, 0.3333, 0.3757], ["Si", 0.8333, 0.6667, 0.3757], ["Si", 0.8333, 0.1667, 0.3757], ["C", 0.1667, 0.6667, 0.362], ["C", 0.3333, 0.0, 0.362], ["C", 0.1667, 0.1667, 0.362], ["C", 0.3333, 0.5, 0.362], ["C", 0.5, 0.8333, 0.362], ["C", 0.5, 0.3333, 0.362], ["C", 0.6667, 0.6667, 0.362], ["C", 0.8333, 0.0, 0.362], ["C", 0.6667, 0.1667, 0.362], ["C", 0.8333, 0.5, 0.362], ["C", 0.0, 0.8333, 0.362], ["C", 0.0, 0.3333, 0.362], ["H", 0.1667, 0.6667, 0.3388], ["H", 0.3333, 0.0, 0.3388], ["H", 0.1667, 0.1667, 0.3388], ["H", 0.3333, 0.5, 0.3388], ["H", 0.5, 0.8333, 0.3388], ["H", 0.5, 0.3333, 0.3388], ["H", 0.6667, 0.6667, 0.3388], ["H", 0.8333, 0.0, 0.3388], ["H", 0.6667, 0.1667, 0.3388], ["H", 0.8333, 0.5, 0.3388], ["H", 0.0, 0.8333, 0.3388], ["H", 0.0, 0.3333, 0.3388], ["Si", 0.9905, 0.4967, 0.0002], ["Si", 0.1621, 0.8271, 0.9981], ["Si", 0.0022, 0.9996, 0.9985], ["Si", 0.1646, 0.3314, 0.9981], ["Si", 0.327, 0.6612, 0.9993], ["Si", 0.3335, 0.1669, 0.9991], ["Si", 0.4989, 0.4982, 0.9974], ["Si", 0.6649, 0.8347, 0.9997], ["Si", 0.4966, 0.9942, 0.0092], ["Si", 0.6618, 0.3256, 0.9995], ["Si", 0.8302, 0.6668, 0.9988], ["Si", 0.8348, 0.1654, 0.0093], ["C", 0.1619, 0.6628, 0.0133], ["C", 0.3302, 0.9969, 0.0134], ["C", 0.1664, 0.1661, 0.013], ["C", 0.3315, 0.4971, 0.0126], ["C", 0.496, 0.8278, 0.0146], ["C", 0.4991, 0.3319, 0.0132], ["C", 0.6638, 0.6671, 0.0128], ["C", 0.8342, 0.998, 0.0142], ["C", 0.6652, 0.1624, 0.0154], ["C", 0.8256, 0.4967, 0.0137], ["C", 0.9994, 0.8323, 0.0129], ["C", 0.9997, 0.3335, 0.0143], ["Si", 0.165, 0.6658, 0.0539], ["Si", 0.3317, 0.999, 0.0551], ["Si", 0.1673, 0.1672, 0.0537], ["Si", 0.333, 0.4988, 0.0535], ["Si", 0.4987, 0.831, 0.0555], ["Si", 0.5, 0.3347, 0.0538], ["Si", 0.6658, 0.6661, 0.0536], ["Si", 0.8343, 0.999, 0.0554], ["Si", 0.6665, 0.1669, 0.0567], ["Si", 0.8314, 0.5005, 0.0541], ["Si", 0.0001, 0.8328, 0.0537], ["Si", 0.0013, 0.3341, 0.0553], ["C", 0.1667, 0.5, 0.0681], ["C", 0.3333, 0.8333, 0.0681], ["C", 0.1667, 1.0, 0.0681], ["C", 0.3333, 0.3333, 0.0681], ["C", 0.5, 0.6667, 0.0681], ["C", 0.5, 0.1667, 0.0681], ["C", 0.6667, 0.5, 0.0681], ["C", 0.8333, 0.8333, 0.0681], ["C", 0.6667, 1.0, 0.0681], ["C", 0.8333, 0.3333, 0.0681], ["C", 0.0, 0.6667, 0.0681], ["C", 0.0, 0.1667, 0.0681], ["Si", 0.1667, 0.5, 0.1091], ["Si", 0.3333, 0.8333, 0.1091], ["Si", 0.1667, 1.0, 0.1091], ["Si", 0.3333, 0.3333, 0.1091], ["Si", 0.5, 0.6667, 0.1091], ["Si", 0.5, 0.1667, 0.1091], ["Si", 0.6667, 0.5, 0.1091], ["Si", 0.8333, 0.8333, 0.1091], ["Si", 0.6667, 1.0, 0.1091], ["Si", 0.8333, 0.3333, 0.1091], ["Si", 0.0, 0.6667, 0.1091], ["Si", 0.0, 0.1667, 0.1091], ["C", 0.1667, 0.6667, 0.1228], ["C", 0.3333, 0.0, 0.1228], ["C", 0.1667, 0.1667, 0.1228], ["C", 0.3333, 0.5, 0.1228], ["C", 0.5, 0.8333, 0.1228], ["C", 0.5, 0.3333, 0.1228], ["C", 0.6667, 0.6667, 0.1228], ["C", 0.8333, 0.0, 0.1228], ["C", 0.6667, 0.1667, 0.1228], ["C", 0.8333, 0.5, 0.1228], ["C", 0.0, 0.8333, 0.1228], ["C", 0.0, 0.3333, 0.1228], ["Si", 0.1667, 0.6667, 0.1637], ["Si", 0.3333, 0.0, 0.1637], ["Si", 0.1667, 0.1667, 0.1637], ["Si", 0.3333, 0.5, 0.1637], ["Si", 0.5, 0.8333, 0.1637], ["Si", 0.5, 0.3333, 0.1637], ["Si", 0.6667, 0.6667, 0.1637], ["Si", 0.8333, 0.0, 0.1637], ["Si", 0.6667, 0.1667, 0.1637], ["Si", 0.8333, 0.5, 0.1637], ["Si", 0.0, 0.8333, 0.1637], ["Si", 0.0, 0.3333, 0.1637], ["C", 1.0, 0.5, 0.1772], ["C", 0.1667, 0.8333, 0.1772], ["C", 0.0, 0.0, 0.1772], ["C", 0.1667, 0.3333, 0.1772], ["C", 0.3333, 0.6667, 0.1772], ["C", 0.3333, 0.1667, 0.1772], ["C", 0.5, 0.5, 0.1772], ["C", 0.6667, 0.8333, 0.1772], ["C", 0.5, 1.0, 0.1772], ["C", 0.6667, 0.3333, 0.1772], ["C", 0.8333, 0.6667, 0.1772], ["C", 0.8333, 0.1667, 0.1772], ["Si", 1.0, 0.5, 0.2183], ["Si", 0.1667, 0.8333, 0.2183], ["Si", 0.0, 0.0, 0.2183], ["Si", 0.1667, 0.3333, 0.2183], ["Si", 0.3333, 0.6667, 0.2183], ["Si", 0.3333, 0.1667, 0.2183], ["Si", 0.5, 0.5, 0.2183], ["Si", 0.6667, 0.8333, 0.2183], ["Si", 0.5, 1.0, 0.2183], ["Si", 0.6667, 0.3333, 0.2183], ["Si", 0.8333, 0.6667, 0.2183], ["Si", 0.8333, 0.1667, 0.2183], ["C", 0.1667, 0.6667, 0.232], ["C", 0.3333, 0.0, 0.232], ["C", 0.1667, 0.1667, 0.232], ["C", 0.3333, 0.5, 0.232], ["C", 0.5, 0.8333, 0.232], ["C", 0.5, 0.3333, 0.232], ["C", 0.6667, 0.6667, 0.232], ["C", 0.8333, 0.0, 0.232], ["C", 0.6667, 0.1667, 0.232], ["C", 0.8333, 0.5, 0.232], ["C", 0.0, 0.8333, 0.232], ["C", 0.0, 0.3333, 0.232], ["H", 0.1667, 0.6667, 0.2551], ["H", 0.3333, 0.0, 0.2551], ["H", 0.1667, 0.1667, 0.2551], ["H", 0.3333, 0.5, 0.2551], ["H", 0.5, 0.8333, 0.2551], ["H", 0.5, 0.3333, 0.2551], ["H", 0.6667, 0.6667, 0.2551], ["H", 0.8333, 0.0, 0.2551], ["H", 0.6667, 0.1667, 0.2551], ["H", 0.8333, 0.5, 0.2551], ["H", 0.0, 0.8333, 0.2551], ["H", 0.0, 0.3333, 0.2551], ["La", 0.9343, 0.8743, 0.7288], ["O", 0.1187, 0.4958, 0.7483], ["O", 0.5093, 0.4374, 0.8195], ["O", 0.4395, 0.9476, 0.7635], ["O", 0.743, 0.4683, 0.6902], ["O", 0.3293, 0.1535, 0.6313], ["O", 0.3359, 0.154, 0.9646], ["La", 0.4712, 0.4615, 0.8681], ["O", 0.4999, 0.2644, 0.7591], ["O", 0.9513, 0.6119, 0.9112], ["O", 0.1955, 0.0481, 0.806], ["La", 0.7078, 0.4678, 0.9317], ["O", 0.1649, 0.6083, 0.6858], ["O", 0.6643, 0.8657, 0.9658], ["La", 0.1193, 0.5395, 0.9282], ["La", 0.9517, 0.3629, 0.661], ["O", 0.1484, 0.3286, 0.9634], ["O", 0.6978, 0.3592, 0.6281], ["La", 0.9948, 0.8403, 0.9253], ["La", 0.6374, 0.1705, 0.7824], ["Ba", 0.7787, 0.6788, 0.656], ["La", 0.3344, 0.5077, 0.6646], ["O", 0.1568, 0.3286, 0.6304], ["La", 0.0323, 0.4476, 0.7995], ["O", 0.6614, 0.9386, 0.9084], ["La", 0.1269, 0.1139, 0.6676], ["La", 0.5299, 0.716, 0.8001], ["O", 0.8695, 0.9541, 0.6878], ["O", 0.2911, 0.6583, 0.805], ["O", 0.7929, 0.6201, 0.7447], ["O", 0.3271, 0.7778, 0.9098], ["O", 0.6519, 0.2807, 0.9659], ["O", 0.4747, 0.5466, 0.7638], ["La", 0.9895, 0.2258, 0.7365], ["O", 0.9927, 0.0048, 0.9638], ["La", 0.3071, 0.7069, 0.8601], ["O", 0.5155, 0.7025, 0.8517], ["O", 0.6668, 0.8245, 0.6297], ["O", 0.9952, 0.9582, 0.6283], ["O", 0.6821, 0.6475, 0.9009], ["Ba", 0.3558, 0.6956, 0.7335], ["La", 0.0273, 0.265, 0.8683], ["O", 0.2369, 0.0155, 0.9105], ["O", 0.7574, 0.7584, 0.8141], ["O", 0.5258, 0.6381, 0.6943], ["La", 0.3213, 0.039, 0.7276], ["O", 0.7702, 0.3604, 0.8145], ["O", 0.5024, 0.4951, 0.9622], ["O", 0.8295, 0.6712, 0.964], ["O", 0.4308, 0.9521, 0.6907], ["La", 0.513, 0.7009, 0.9285], ["O", 0.9691, 0.478, 0.9663], ["O", 0.1723, 0.8341, 0.963], ["O", 0.0074, 0.5588, 0.6277], ["O", 0.9903, 0.6491, 0.8003], ["O", 0.8294, 0.1555, 0.6303], ["La", 0.2434, 0.814, 0.6599], ["O", 0.0808, 0.4971, 0.8528], ["O", 0.4971, 0.9998, 0.6309], ["O", 0.9857, 0.8482, 0.8657], ["O", 0.7591, 0.1957, 0.6868], ["O", 0.1242, 0.9093, 0.6858], ["La", 0.7669, 0.8667, 0.8692], ["O", 0.8588, 0.0705, 0.8394], ["La", 0.5632, 0.467, 0.7232], ["O", 0.497, 0.3207, 0.9051], ["La", 0.6711, 0.9654, 0.6701], ["La", 0.3926, 0.9823, 0.9344], ["O", 0.335, 0.6747, 0.9648], ["O", 0.5066, 0.5027, 0.6307], ["La", 0.2237, 0.8402, 0.793], ["La", 0.8472, 0.0999, 0.9364], ["La", 0.2679, 0.2574, 0.9271], ["O", 0.2405, 0.2587, 0.8616], ["O", 0.3287, 0.6705, 0.6297], ["La", 0.9651, 0.5576, 0.727], ["O", 0.1363, 0.1017, 0.7387], ["O", 0.3942, 0.2545, 0.6935], ["O", 0.9807, 0.0637, 0.9039], ["O", 0.3349, 0.9132, 0.8401], ["Ba", 0.8889, 0.5733, 0.8586], ["La", 0.9527, 0.0048, 0.8016], ["La", 0.3231, 0.2953, 0.7884], ["O", 0.1036, 0.3069, 0.6889], ["La", 0.7399, 0.548, 0.7935], ["O", 0.0855, 0.2594, 0.7917], ["La", 0.5579, 0.226, 0.6664], ["La", 0.2186, 0.0293, 0.8588], ["O", 0.8342, 0.9833, 0.7585], ["O", 0.9406, 0.3101, 0.9099], ["O", 0.8387, 0.3054, 0.7575], ["O", 0.124, 0.8006, 0.7418], ["O", 0.3091, 0.4862, 0.904]]}, "definitions": "The barrier for holes is the channel's valence edge less the insulator's, and that for electrons is the insulator's conduction edge less the channel's. By our own rule, the glass's valence edge passes over one filled level for every 20 anions, which in oxides usually puts it 0.2 to 0.7 eV under the highest, and with nitrogen can put it further. Its conduction edge passes over up to as many empty levels that are spread over fewer than ten atoms.", "notes_on_the_results": {"caveats": ["Half or more of this design's stacks partly crystallised, so its mean barriers aren't those of a wholly amorphous insulator."]}, "run_times": ["r²SCAN and HSE06 on the channel's crystal (8 atoms): 8 s on 16 vCPUs (Intel Xeon).", "melt, quench and vibrations of the glass with PET-MAD, 6 runs (93 atoms): 1,016 to 1,353 s each on 4 vCPUs (AMD EPYC).", "r²SCAN relaxation of the glass in the DFT code, 6 runs (93 atoms): 208 to 926 s each on 16 vCPUs (Intel Xeon).", "levels of the glass in the DFT code, once with HSE06 and twice with dielectric-dependent PBE0, 6 runs (93 atoms): 450 to 1,566 s each on 16 vCPUs (Intel Xeon).", "melt and quench of the insulator on the channel with PET-MAD, 10 runs (261 atoms): 1,028 to 2,006 s each on 16 vCPUs (AMD EPYC).", "r²SCAN relaxation of the stack in the DFT code, 10 runs (357 atoms): 230 to 649 s each on 16 vCPUs (Intel Xeon)."]}